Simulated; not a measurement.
{"formula": "Ca3Ag3Ga8", "space_group": "Immm", "property": "electric field gradients and quadrupole couplings", "method": {"name": "r²SCAN", "program": "dft", "known_error": "In our tests on 74 crystals, 83 quadrupole couplings of various elements lay typically 10% from the measured ones, and within 25% four times in five, though small ones can be far off."}, "notes": ["The gradients are for atoms at rest. Vzz is the tensor's principal value of largest size. A coupling is the size of eQVzz/h, for the isotope's tabulated quadrupole moment Q (Stone, IAEA, INDC(NDS)-0833, 2021). A site's number counts its element's sites in the structure's order."], "caution": "Some of these results are doubtful; see the notes after them.", "values": {"sites": {"Ca1": {"Vzz_1e21_V_per_m2": -0.63, "asymmetry": 0.62, "isotope": "43Ca", "quadrupole_coupling_size_MHz": 0.626, "highest_NQR_line_MHz": 0.129}, "Ca2": {"Vzz_1e21_V_per_m2": 1.09, "asymmetry": 0.2, "isotope": "43Ca", "quadrupole_coupling_size_MHz": 1.08, "highest_NQR_line_MHz": 0.23}, "Ag1": {"Vzz_1e21_V_per_m2": 3.04, "asymmetry": 0.59}, "Ag2": {"Vzz_1e21_V_per_m2": 0.9, "asymmetry": 0.41}, "Ga1": {"Vzz_1e21_V_per_m2": 4.89, "asymmetry": 0.72, "Vzz_axis": "at 78° to its shortest bond (to Ga)", "isotope": "69Ga", "quadrupole_coupling_size_MHz": 20.2, "highest_NQR_line_MHz": 11.0}, "Ga2": {"Vzz_1e21_V_per_m2": 1.9, "asymmetry": 0.83, "Vzz_axis": "towards a neighbouring Ga", "isotope": "69Ga", "quadrupole_coupling_size_MHz": 7.85, "highest_NQR_line_MHz": 4.35}}}, "structure": {"cell": {"a": 4.29, "b": 9.872, "c": 12.791}, "sites": [["Ca", "2a", 0, 0, 0], ["Ca", "4i", 0, 0, 0.3043], ["Ag", "2d", 0.5, 0, 0.5], ["Ag", "4h", 0, 0.2004, 0.5], ["Ga", "8l", 0, 0.2771, 0.1407], ["Ga", "8l", 0, 0.37, 0.3371]], "relaxed_in": "r²SCAN", "starting_structure": "a calculated one, made by putting other elements into a structure from the Materials Project or the Crystallography Open Database and relaxing it with the learned potential PET-OMat"}, "ground_state": {"method": "r²SCAN", "program": "dft", "energy_above_hull_meV_per_atom": 0, "magnetic_order": "none"}, "notes_on_the_results": {"notes": ["At Ga2, a coarser mesh of k-points changes the gradient by 6%.", "By Löwdin's projections, Ga1's p orbital along the axis of Vzz holds 0.72 electrons, and the two across it 0.81 each on average; Ga2's p orbital along the axis of Vzz holds 0.77 electrons, and the two across it 0.80 each on average. These counts move charge from anions to cations, so they compare only between sites with like neighbours, and to about 0.03 electron. In our tests an imbalance of under 0.2 electron followed the gradient poorly.", "At Ca1, Ca2, Ag1 and Ag2, a coarser mesh of k-points may change the gradient by up to a quarter, or by 0.04 × 10²¹ V/m² where it is small.", "Where the asymmetry is near 1, Vzz's sign and axis say little."]}, "run_times": {"this_property": ["r²SCAN single point with electric field gradients, 2 runs (14 atoms): 11 s (324 k-points) and 20 s (675 k-points) on 16 vCPUs (AMD EPYC).", "r²SCAN single point (14 atoms, 324 k-points): 17 s on 16 vCPUs (AMD EPYC).", "Together these used 13 vCPU-minutes."]}}